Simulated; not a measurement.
{"formula": "BaSr8Ca4", "space_group": "I4/m", "property": "relaxed structure and formation energy", "method": {"name": "r²SCAN", "program": "dft", "known_error": "On alloys and other crystals with few anions or none in our tests, it missed measured formation enthalpies by 0.05 eV per atom and volumes by 1.5% on average. Its competing phases and elements may have used any of our builds. Put on one zero, their energies agreed within 0.13 meV per atom in nine of ten, but about one magnetic run in fifty ended in another state."}, "notes": ["A learned potential took the relaxation's first steps, and DFT finished it. No distortion of lower symmetry was looked for, except any that an order of spins or orbitals brings, so the crystal may be unstable against one.", "The hull is built from a list of measured and predicted phases of these elements, in the same method. Most of those were relaxed by a learned potential and then loosely by DFT, which in a few left the potential's cell as it was.", "The states at the Fermi level are averaged over about 0.1 eV.", "A label such as Sr1 counts that element's sites, in the structure's order.", "The formation energy is relative to bcc Ba, fcc Sr (ferromagnetic in r²SCAN, unlike the real metal; the moments lower that metal by about 8 meV per Sr atom) and fcc Ca."], "caution": "Some of these results are doubtful; see the notes after them.", "structure": {"cell": {"a": 16.875, "c": 4.804}, "sites": [["Ba", "2a", 0, 0, 0], ["Sr", "8h", 0.0843, 0.3864, 0], ["Sr", "8h", 0.3029, 0.5379, 0], ["Ca", "8h", 0.1596, 0.7707, 0]], "relaxed_in": "r²SCAN", "before_relaxation": {"source": "a calculated one from the Alexandria database", "space_group": "I4/m", "cell": {"a": 15.07, "c": 5.875}, "sites": [["Ba", "2a", 0, 0, 0], ["Sr", "8h", 0.0786, 0.3819, 0], ["Sr", "8h", 0.3053, 0.5413, 0], ["Ca", "8h", 0.157, 0.7665, 0]]}}, "values": {"formation_energy_eV_per_atom": 0.006, "energy_above_hull_meV_per_atom": 18, "cohesive_energy_eV_per_atom": 1.9, "band_gap_eV": 0.0, "states_at_fermi_level_per_eV_per_atom": 0.44, "unenhanced_sommerfeld_coefficient_mJ_per_K2_per_mol_of_atoms": 1.04, "density_g_per_cm3": 2.42, "volume_Å3_per_atom": 52.62, "magnetic_order": "none", "dimensions_of_bonding": 3, "is_polar": false, "nearest_neighbours_Å": {"Ca–Ca": 3.95, "Sr–Ca": 4.03, "Sr–Sr": 4.07, "Ba–Sr": 4.15}, "neighbours": {"Ba": "8 Sr at 4.15 Å, 4 Ca at 4.71 Å and 2 Ba at 4.80 Å", "Sr1": "3 Ca (2 at 4.03 and 1 at 4.54 Å) and 10 Sr at 4.07 to 4.80 Å", "Sr2": "7 Sr at 4.07 to 4.80 Å, 5 Ca (2 at 4.07, 2 at 4.14 and 1 at 4.61 Å) and 2 Ba at 4.15 Å", "Ca": "2 Ca at 3.95 Å, 8 Sr at 4.03 to 4.61 Å and 1 Ba at 4.71 Å"}, "lowest_mixture_of_other_formulas": [{"formula": "Sr2Ca", "space_group": "P-3m1", "share_of_atoms": 0.905, "formation_energy_eV_per_atom": -0.01, "structure_is_from": "our own calculations"}, {"formula": "Ba13Sr2", "space_group": "P-1", "share_of_atoms": 0.089, "formation_energy_eV_per_atom": -0.022, "structure_is_from": "Alexandria"}, {"formula": "Ca", "share_of_atoms": 0.006}], "energy_above_that_mixture_meV_per_atom": 18}, "notes_on_the_results": {"notes": ["The crystal's relaxation moved far from the starting structure.", "Another structure of this formula, one from Alexandria in space group I4/m too, with much the same sites, lies 14 meV per atom above the crystal.", "No lower state came from starting with parallel or opposed spins. No moments are counted, by the atomic spheres and the net moment, but the run that gives its energy is spin-polarised, which the real crystal may not be. Its spin density's absolute value adds up to 0.44 μB per atom. Other results here may be for a state without spin."]}, "run_times": {"relaxation_and_ground_state": ["The learned potential PET-MAD, first guess at the structure, which DFT may not use (13 atoms): 16 s on 4 vCPUs (AMD EPYC).", "r²SCAN single point, 2 runs (13 atoms): 13 s (48 k-points, light settings) and 73 s (24 k-points, spin-polarised) on 4 vCPUs (AMD EPYC).", "r²SCAN single point, 17 runs (spin-polarised, light settings): from 16 s (13 atoms, 48 k-points) to 5.5 min (26 atoms, 48 k-points) on 16 vCPUs (AMD EPYC), summing to 14 min.", "r²SCAN relaxation, 5 runs (13 atoms): from 24 s (160 k-points, 5 steps) to 5.0 min (160 k-points, spin-polarised, 10 steps) on 16 vCPUs (AMD EPYC), summing to 13 min.", "r²SCAN single point with band energies, 3 runs (13 atoms, bands at 67 k-points): from 19 s (81 k-points) to 3.6 min (160 k-points, spin-polarised) on 16 vCPUs (AMD EPYC), summing to 4.3 min.", "Together these used 8.3 vCPU-hours."]}}